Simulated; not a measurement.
{"formula": "TlPbCrCl6", "space_group": "P312", "property": "refractive index and optical absorption", "method": {"name": "r²SCAN+U+rVV10 by independent particles, moved to HSE06's gap, without excitons, local fields, phonons or spin–orbit coupling", "program": "dft", "known_error": "We have no test on magnets, and in our tests on 54 other crystals with direct gaps over 1.2 eV, it missed the refractive index measured below the gap by 3% on average."}, "notes": ["In a magnet one shift for all transitions is crude, and those within an ion's own shell, which colour many such crystals, are missing. If p, d or f levels of Tl and Pb form a band edge, spin–orbit coupling mixes them, which can brighten a weak or forbidden transition, though not one that parity forbids.", "Spin–orbit coupling, which is left out, narrows the band gap by an estimated 0.05 eV, and may move the onsets by as much.", "The onsets share the error of HSE06's gap. In our tests on 44 magnetic insulators of 3d metals, HSE06 missed the measured gap, mostly an edge of absorption, by 0.7 eV on average, and was usually too wide.", "The remaining notes are on the crystal's structure and ground state.", "In our tests on five chlorides and bromides, the gap in r²SCAN with a U was up to 1.5 eV too narrow.", "r²SCAN+U+rVV10 can choose the wrong magnetic order, or give one to a crystal that really has none."], "caution": "Some of these results are doubtful; see the notes after them.", "values": {"refractive_index_at_long_wavelengths": 1.95, "electronic_permittivity": 3.81, "refractive_index_at_589_nm": 2.02, "refractive_index_at_589_nm_by_polarisation": {"across c": 2.04, "along c": 1.99}, "birefringence_at_long_wavelengths": 0.055, "birefringence_at_589_nm": 0.058, "abbe_number": 16, "onset_of_direct_absorption_at_1_per_μm_eV": 3.16, "onset_above_band_gap_eV": 0.1, "onset_of_direct_absorption_at_10_per_μm_eV": 3.62, "direct_absorption_at_589_nm_per_μm": 0, "efficiency_of_an_ideal_solar_cell_0.5_μm_thick_by_direct_absorption_percent": 2.9}, "structure": {"cell": {"a": 6.957, "c": 6.369}, "sites": [["Tl", "1a", 0, 0, 0], ["Pb", "1d", "1/3", "2/3", 0.5], ["Cr", "1f", "2/3", "1/3", 0.5], ["Cl", "6l", 0.3951, 0.0551, 0.7193]], "relaxed_in": "r²SCAN+U+rVV10 (U = 1 eV on Cr)", "starting_structure": "a calculated one from the Alexandria database"}, "ground_state": {"method": "r²SCAN+U+rVV10", "program": "dft", "energy_above_hull_meV_per_atom": 78, "magnetic_order": "antiferromagnetic"}, "notes_on_the_results": {"notes": ["Every transition is moved up by 0.87 eV, which makes the least direct gap 3.12 eV, as in HSE06. The band gap in HSE06 is 3.06 eV, and without phonons nothing is absorbed between the two.", "The transition across r²SCAN+U+rVV10's least direct gap is weak: its Kane energy 2|p|²/m is 0.07 eV, as a mean over polarisations (0.09 across c and 0.03 along c). The first transition at that point whose mean Kane energy is 1 eV or more lies 2.04 eV higher.", "The polarisations' onsets lie close together: their spread, from where one reaches 1 per μm to where all do, is 0.07 eV.", "Up to 10 eV, the mean ε₂, smoothed by 0.1 eV, has peaks of 1.3 at 3.7 eV, 2.8 at 4.9 eV, 7.3 at 6.4 eV and 5.4 at 7.5 eV.", "Sunlight (AM1.5G) offers 1.5 mA/cm² above the band gap of 3.06 eV, of which a film 500 nm thick on a mirror, with no reflection at its front, absorbs 1.1 by direct transitions. With only the radiative loss of a perfect absorber with that gap, a film's efficiency would be 2.9%.", "The order of its spins splits polarisations that the given structure makes alike, so the spread of the onsets is unsure, and the birefringence may owe something to that order."]}, "run_times": {"this_property": ["HSE06 single point with band energies (18 atoms, 18 k-points, bands at 6 k-points, spin-polarised): 3.6 min on 16 vCPUs (Intel Xeon).", "r²SCAN+U+rVV10 single point with independent-particle optics (18 atoms, 96 k-points, 187 bands, k·p interpolation between the k-points, spin-polarised): 4.5 min on 16 vCPUs (Intel Xeon).", "r²SCAN+U+rVV10 single point with independent-particle optics (18 atoms, 96 k-points, 1 k-point for the optics, 44 empty bands, spin-polarised): 1.7 min on 16 vCPUs (Intel Xeon).", "Together these used 2.6 vCPU-hours."]}}